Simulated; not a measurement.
{"formula": "Ag2HgSiSe2S2", "space_group": "C2", "property": "Seebeck coefficient against doping and temperature", "of": {"carriers": "electrons"}, "method": {"name": "Boltzmann equation at a constant relaxation time, on r²SCAN's bands with spin–orbit coupling", "program": "The DFT code and BoltzTraP2 26.3.1", "known_error": "In our tests on 18 doped crystals with gaps under 1 eV in r²SCAN, it missed 76 measured coefficients by 24 μV/K in the median, and nine in ten by under 100."}, "notes": ["BoltzTraP2 interpolated the bands from 395 k-points that symmetry leaves distinct, and misses further points near the edges by about 1 meV.", "Each mass is that of one parabolic band with as many electrons and the same conductivity or Seebeck coefficient. Those are of the electrons alone, and count the undoped crystal's own among them.", "The values without an axis are for grains of all orientations side by side. In so low a symmetry the axes are the conductivity's principal ones, which are found anew at each doping and temperature.", "While one sign of carrier conducts, the coefficient depends on how the relaxation time changes with energy, and not on its length. The second set of values has scattering in proportion to the density of states, which in doped crystals missed measurements by more, nearly always falling short, and sometimes had the wrong sign.", "Doping only moves the Fermi level in the static crystal's bands, which is crude at 10²¹ per cm³. Phonon drag and polarons are left out, and whether the crystal can be so doped or so heated isn't calculated.", "The remaining notes are on the crystal's structure and ground state.", "r²SCAN puts Cu's and Ag's filled d levels too high, so such a compound's gap is typically 0.6 to 1.1 eV too narrow, and can close."], "caution": "Some of these results are doubtful; see the notes after them.", "structure": {"cell": {"a": 13.01, "b": 5.686, "c": 5.719, "beta": 115.34}, "sites": [["Ag", "4c", 0.2474, 0, 0.2932], ["Hg", "2a", 0, 0.567, 0], ["Si", "2b", 0, 0.0476, 0.5], ["Se", "4c", 0.1254, 0.8135, 0.8263], ["S", "4c", 0.1044, 0.2489, 0.3724]], "relaxed_in": "r²SCAN", "starting_structure": "a calculated one from the Open Quantum Materials Database"}, "values": {"net_doping_per_cm3": [1e+18, 1e+19, 1e+20, 1e+21], "seebeck_coefficient_microvolt_per_K": {"300 K": [-269, -106, -31, null], "600 K": [-362, -181, -71, null], "900 K": [-310, -239, -116, null]}, "seebeck_coefficient_with_scattering_by_density_of_states_microvolt_per_K": {"300 K": [-215, -64, -6, null], "600 K": [-302, -123, -10, null], "900 K": [-307, -167, -24, null]}, "seebeck_coefficient_by_axis_microvolt_per_K": {"best conducting": {"300 K": [-270, -106, -32, null], "600 K": [-363, -182, -75, null], "900 K": [-300, -242, -124, null]}, "second": {"300 K": [-269, -106, -33, null], "600 K": [-363, -182, -76, null], "900 K": [-305, -242, -124, null]}, "third": {"300 K": [-269, -105, -28, null], "600 K": [-361, -178, -58, null], "900 K": [-336, -230, -89, null]}}, "conductivity_over_relaxation_time_1e18_per_ohm_m_s": {"300 K": [0.15, 1.4, 9.8, null], "600 K": [0.14, 1.3, 9.5, null], "900 K": [0.23, 1.2, 9.1, null]}, "conductivity_over_relaxation_time_by_axis_1e18_per_ohm_m_s": {"best conducting": {"300 K": [0.17, 1.6, 11, null], "600 K": [0.16, 1.5, 11, null], "900 K": [0.26, 1.4, 11, null]}, "second": {"300 K": [0.17, 1.6, 11, null], "600 K": [0.15, 1.4, 11, null], "900 K": [0.26, 1.3, 11, null]}, "third": {"300 K": [0.12, 1.1, 7.0, null], "600 K": [0.1, 0.98, 6.6, null], "900 K": [0.16, 0.87, 6.0, null]}}, "undoped_seebeck_coefficient_microvolt_per_K": {"600 K": -369, "900 K": -261}, "undoped_seebeck_coefficient_with_scattering_by_density_of_states_microvolt_per_K": {"600 K": -519, "900 K": -339}, "undoped_seebeck_coefficient_by_axis_microvolt_per_K": {"best conducting": {"600 K": -319, "900 K": -237}, "second": {"600 K": -341, "900 K": -248}, "third": {"600 K": -499, "900 K": -324}}, "undoped_conductivity_over_relaxation_time_1e18_per_ohm_m_s": {"600 K": 0.012, "900 K": 0.16}, "undoped_conductivity_over_relaxation_time_by_axis_1e18_per_ohm_m_s": {"best conducting": {"600 K": 0.014, "900 K": 0.19}, "second": {"600 K": 0.013, "900 K": 0.19}, "third": {"600 K": 0.008, "900 K": 0.11}}, "undoped_carriers_of_each_sign_per_cm3": {"600 K": 7.2e+16, "900 K": 1.1e+18}, "fermi_level_above_the_conduction_band_bottom_eV": {"300 K": [-0.01, 0.09, 0.35, null], "600 K": [-0.09, 0.06, 0.33, null], "900 K": [-0.14, 0.01, 0.3, null]}, "conductivity_mass_in_electron_masses": {"300 K": [0.18, 0.2, 0.29, null], "600 K": [0.21, 0.22, 0.3, null], "900 K": [0.23, 0.24, 0.31, null]}, "seebeck_mass_in_electron_masses": {"300 K": [0.17, 0.18, 0.23, null], "600 K": [0.18, 0.19, 0.26, null], "900 K": [0.2, 0.21, 0.31, null]}, "highest_power_factor_over_relaxation_time_1e10_W_per_m_K2_s": {"300 K": 2.7, "600 K": 11, "900 K": 22}, "doping_at_that_power_factor_per_cm3": {"300 K": 2e+20, "600 K": 3e+20, "900 K": 3e+20}, "seebeck_coefficient_at_that_power_factor_microvolt_per_K": {"300 K": -39, "600 K": -74, "900 K": -99}, "with_a_coefficient_of_at_least_100_microvolt_per_K": {"highest_power_factor_over_relaxation_time_1e10_W_per_m_K2_s": {"300 K": 1.6, "600 K": 4.5, "900 K": 22}, "doping_at_that_power_factor_per_cm3": {"300 K": 6e+18, "600 K": 2e+19, "900 K": 3e+20}, "seebeck_coefficient_at_that_power_factor_microvolt_per_K": {"300 K": -133, "600 K": -127, "900 K": -101}}, "gap_of_these_bands_eV": 0.62}, "ground_state": {"method": "r²SCAN", "program": "dft", "energy_above_hull_meV_per_atom": 37, "magnetic_order": "none"}, "notes_on_the_results": {"notes": ["The undoped crystal's own electrons and holes change the coefficient by 10 μV/K or more up to 10¹⁸ per cm³ at 900 K, and the second set's often at heavier doping and lower temperature too. Those values hang on the gap, and on giving electrons and holes the same relaxation time. r²SCAN usually makes a gap too narrow. HSE06 gives these bands a gap of 1.25 eV.", "The bands have a gap of 0.62 eV, against a gap of 0.65 eV without spin–orbit coupling.", "Within 0.3 eV of their bottom, the conduction bands have minima at Γ (one valley).", "The undoped values hang on the gap, and the coefficient above all on the assumption that electrons and holes have the same relaxation time. At 600 K they hold only for a perfect crystal, since a real one's defects can outnumber so few carriers. At 300 K the gap is too wide for the sums to give them.", "A null Seebeck coefficient at one doping is where the Fermi level would lie over 0.5 eV beyond the gap, which wasn't calculated.", "The highest power factor is sought among the dopings of 10¹⁷ to 10²¹ per cm³ that give the coefficient the carriers' own sign, and leave the Fermi level within 0.5 eV of the gap. At 300, 600 and 900 K it is still rising at one of those limits. At 300, 600 and 900 K its coefficient is under 100 μV/K in size, so the carriers' own conduction of heat would leave a poor thermoelectric."]}, "run_times": {"this_property": ["r²SCAN+SOC single point with band energies, 4 runs (8 atoms, 96 k-points): from 15 s (bands at 18 k-points) to 52 s (bands at 212 k-points) on 16 vCPUs (AMD EPYC), summing to 2.1 min.", "BoltzTraP2, band interpolation and Boltzmann transport (8 atoms, 10 bands, 395 irreducible k-points): 21 s on 4 vCPUs (AMD EPYC).", "BoltzTraP2, band interpolation and search for valleys (8 atoms, 10 bands, 395 irreducible k-points): 18 s on 4 vCPUs (AMD EPYC).", "Together these used 37 vCPU-minutes."]}}